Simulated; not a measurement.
{"formula": "Ba5Ca4", "space_group": "I4/mmm", "property": "Bader charges", "method": {"name": "r²SCAN, with Bader's analysis of the density", "program": "our DFT code", "known_error": "In our tests on over 100 crystals, our DFT code's and VASP's mean charges of an element differed by 0.01 e in the median, and by about 0.3 e at most, in perchlorates, where our DFT code's match a calculation with all the electrons."}, "notes": ["Sites are numbered by element in the order of the structure's list, and are given only where an element's atoms differ by 0.05 e or more.", "A Bader charge is not an oxidation state: in a salt it's usually smaller, and in an alloy it also counts how the atoms share the space.", "Our own script averages the atoms' charges, and gives any maximum of the density on a bond between two like atoms of a non-metal or metalloid to those atoms."], "caution": "Some of these results are doubtful; see the notes after them.", "structure": {"cell": {"a": 14.035, "c": 5.05}, "sites": [["Ba", "2a", 0, 0, 0], ["Ba", "8h", 0.3313, 0.3313, 0], ["Ca", "8i", 0.3489, 0, 0]], "relaxed_in": "r²SCAN", "starting_structure": "a calculated one from the Alexandria database"}, "values": {"mean_charges_e": null}, "ground_state": {"method": "r²SCAN", "program": "our DFT code", "energy_above_hull_meV_per_atom": 26, "magnetic_order": "ferromagnetic"}, "notes_on_the_results": {"notes": ["A run for this analysis departs from the ground state's: a moment differs by 0.15 μB. So one of the two isn't converged, or they are in different states. For that reason its figures, which follow, don't count as the crystal's values.", "Bader charges, in e, as each element's mean: Ba +0.37 and Ca −0.44.", "The density has maxima away from the nuclei, whose 0.11 electrons per formula unit belong to no atom.", "Where an element's atoms differ, their charges by site are: Ba1 +0.02 and Ba2 +0.46.", "The atoms' regions have mean volumes, in Å³, of: Ba 51.5 and Ca 59.4.", "The remaining notes are on the crystal's structure and ground state.", "Another structure of this formula, one from Alexandria in space group I4/mmm too but with its atoms arranged differently, lies 6 meV per atom below the crystal.", "DFT often gives a metal weak moments that the real one lacks, so this one's may not be real."]}, "run_times": {"this_property": ["Our DFT code, r²SCAN single point with Bader charges (9 atoms, 180 k-points, spin-polarised): 88 s on 16 vCPUs (AMD EPYC)."]}}